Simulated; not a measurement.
{"material": "Bi(0001) on Pd₂Si(0001) (Fe₂P structure)", "family": "metal films on silicides and a germanide", "design": {"metal": "Bi(0001)", "substrate": "Pd2Si(0001)"}, "interface": "Bi(0001) on Pd₂Si(0001) (Fe₂P structure)", "metal_structure": "α-arsenic", "model": "A clean film on a clean face, at 0 K. It is strained to a common cell with at least six of its atoms to a layer, and never to a smaller one or a multiple of that, even where the two lattices match, so it usually meets the face at many different sites. The work of adhesion is the work to part them, or twice the metal's surface energy if that is less. The contact angle follows from it by the Young–Dupré equation.", "method": "r²SCAN+rVV10 with PAW at 450 eV, in the DFT code. The learned potential PET-MAD searched for the face's reconstruction and the film's placing, and DFT relaxed the lowest that it found, with the ceramic's lower half held and the film's outer layers rigid. There is no dipole correction. The metal's surface energy is for the film's own strain, by r²SCAN+rVV10, with its own PAW datasets and a smooth cutoff centred on 330 eV. The crystal was strained in the plane as the film is, and its planes' spacing was relaxed. A slab of eight such planes, with one cell in the plane and so no room to reconstruct, was relaxed, and counted from that crystal. With no strain that method gives 0.31 J/m², against 0.31 at 450 eV in the DFT code. Each material's crystal, the ceramic's surface energy and an insulator's band edges were calculated once beforehand, and aren't among this design's timed runs. The crystals and edges are from the DFT code, and a surface energy whose method isn't given above is from the DFT code.", "check_against_measurements": {"summary": "No measurement of wetting was found for these crystals, so the values are unchecked. On insulating oxides and halides, the same method's changes were 0.73 J/m² off, against 0.84 for predicting none.", "properties": {}}, "warnings": ["There is no spin–orbit coupling, which weakens the bonds of metallic bismuth, and lowers the conduction edge of a compound of lead or bismuth."], "caution": "Some of these results are doubtful; see the notes after them.", "work_of_adhesion_J_per_m2": 0.48, "work_to_part_J_per_m2": 1.14, "work_to_part_before_sides_relax_J_per_m2": 1.27, "work_to_part_by_PET_MAD_J_per_m2": 0.78, "given_back_as_sides_relax_J_per_m2": {"film": 0.08, "ceramic": 0.04}, "contact_angle_degrees": 0, "metal_surface_energy_J_per_m2": 0.24, "ceramic_surface_energy_mean_of_both_faces_J_per_m2": 1.91, "first_layer_above_highest_ceramic_atom_angstrom": 2.37, "first_layer_to_nearest_ceramic_atom": {"Bi–Pd": {"least_angstrom": 2.73, "mean_angstrom": 2.93, "film_atoms": 9, "film_atoms_near_the_least": 8, "near_means_within_angstrom": 0.35}, "Bi–Si": {"least_angstrom": 2.86, "mean_angstrom": 3.39, "film_atoms": 9, "film_atoms_near_the_least": 3, "near_means_within_angstrom": 0.35}}, "in_the_top_angstrom_of_a_cell_of_the_bare_face": "1 Si and 3 Pd", "area_angstrom2": 144.6, "film_principal_strains": [-0.0473, -0.0473], "angle_as_laid_between_film_shortest_in_plane_bond_and_face_shortest_repeat_degrees": 0.0, "k_mesh": [2, 2, 1], "crystals": ["Pd₂Si is indexed in P-62m, with a = 6.460 Å, c = 3.479 Å, as DFT relaxed it. It started from the Crystallography Open Database's entry 9017376, which PET-MAD relaxed first.", "Bi is indexed in R-3m, with a = 4.521 Å, c = 12.034 Å, as DFT relaxed it. It started from the Crystallography Open Database's entry 9009658, which PET-MAD relaxed first."], "structure_relaxed_by_PET_MAD": {"cell_angstrom": [[-6.46, 11.189, 0.0], [-12.92, 0.0, 0.0], [0.0, 0.0, 32.338]], "elements": ["Pd", "Pd", "Pd", "Pd", "Pd", "Pd", "Pd", "Pd", "Pd", "Pd", "Pd", "Pd", "Si", "Si", "Si", "Si", "Si", "Si", "Si", "Si", "Pd", "Pd", "Pd", "Pd", "Pd", "Pd", "Pd", "Pd", "Pd", "Pd", "Pd", "Pd", "Si", "Si", "Si", "Si", "Pd", "Pd", "Pd", "Pd", "Pd", "Pd", "Pd", "Pd", "Pd", "Pd", "Pd", "Pd", "Si", "Si", "Si", "Si", "Si", "Si", "Si", "Si", "Pd", "Pd", "Pd", "Pd", "Pd", "Pd", "Pd", "Pd", "Pd", "Pd", "Pd", "Pd", "Si", "Si", "Si", "Si", "Pd", "Pd", "Pd", "Pd", "Pd", "Pd", "Pd", "Pd", "Pd", "Pd", "Pd", "Pd", "Si", "Si", "Si", "Si", "Si", "Si", "Si", "Si", "Pd", "Pd", "Pd", "Pd", "Pd", "Pd", "Pd", "Pd", "Pd", "Pd", "Pd", "Pd", "Si", "Si", "Si", "Si", "Bi", "Bi", "Bi", "Bi", "Bi", "Bi", "Bi", "Bi", "Bi", "Bi", "Bi", "Bi", "Bi", "Bi", "Bi", "Bi", "Bi", "Bi", "Bi", "Bi", "Bi", "Bi", "Bi", "Bi", "Bi", "Bi", "Bi", "Bi", "Bi", "Bi", "Bi", "Bi", "Bi", "Bi", "Bi", "Bi", "Bi", "Bi", "Bi", "Bi", "Bi", "Bi", "Bi", "Bi", "Bi", "Bi", "Bi", "Bi", "Bi", "Bi", "Bi", "Bi", "Bi", "Bi"], "positions_angstrom": [[-1.777, 0.001, 5.5], [-8.237, 0.001, 5.5], [-5.007, 5.595, 5.5], [-11.467, 5.595, 5.5], [-5.573, 1.537, 5.502], [-12.033, 1.537, 5.502], [-8.803, 7.131, 5.502], [-15.264, 7.131, 5.502], [-2.344, 4.056, 5.5], [-8.804, 4.056, 5.5], [-5.574, 9.65, 5.5], [-12.034, 9.65, 5.5], [-6.461, 3.729, 5.772], [-12.921, 3.729, 5.772], [-9.691, 9.323, 5.772], [-16.151, 9.323, 5.772], [-3.232, 1.864, 5.774], [-9.692, 1.864, 5.774], [-6.462, 7.459, 5.774], [-12.923, 7.459, 5.774], [-10.407, 11.187, 7.216], [-16.867, 11.187, 7.216], [-7.177, 5.592, 7.216], [-13.637, 5.592, 7.216], [-4.488, 3.417, 7.216], [-10.949, 3.417, 7.216], [-7.719, 9.012, 7.216], [-14.179, 9.012, 7.216], [-1.259, 2.177, 7.217], [-7.719, 2.177, 7.217], [-4.489, 7.771, 7.217], [-10.95, 7.771, 7.217], [-6.461, 11.189, 7.144], [-12.922, 11.189, 7.144], [-3.231, 5.594, 7.144], [-9.691, 5.594, 7.144], [-1.71, 0.0, 8.963], [-8.17, 0.0, 8.963], [-4.94, 5.595, 8.963], [-11.4, 5.595, 8.963], [-5.605, 1.481, 8.963], [-12.066, 1.481, 8.963], [-8.835, 7.075, 8.963], [-15.296, 7.075, 8.963], [-2.375, 4.114, 8.963], [-8.835, 4.114, 8.963], [-5.605, 9.709, 8.963], [-12.066, 9.709, 8.963], [-6.46, 3.73, 8.963], [-12.92, 3.73, 8.963], [-9.69, 9.324, 8.963], [-16.151, 9.324, 8.963], [-3.23, 1.865, 8.963], [-9.69, 1.865, 8.963], [-6.46, 7.46, 8.963], [-12.92, 7.46, 8.963], [-3.913, -0.018, 10.708], [-10.374, -0.001, 10.71], [-7.142, 5.608, 10.713], [-13.599, 5.62, 10.724], [-4.496, 3.389, 10.711], [-10.972, 3.395, 10.706], [-7.728, 8.984, 10.709], [-14.19, 8.965, 10.73], [-1.283, 2.204, 10.714], [-7.752, 2.191, 10.702], [-4.494, 7.814, 10.726], [-10.967, 7.806, 10.708], [-0.003, 0.004, 10.71], [-6.471, -0.031, 10.709], [-3.22, 5.611, 10.716], [-9.685, 5.603, 10.707], [-8.191, 11.182, 12.463], [-14.653, 11.175, 12.463], [-4.95, 5.588, 12.446], [-11.385, 5.606, 12.445], [-5.619, 1.465, 12.415], [-12.068, 1.504, 12.454], [-8.829, 7.101, 12.462], [-15.299, 7.087, 12.505], [-15.28, 4.117, 12.455], [-8.823, 4.099, 12.44], [-18.53, 9.728, 12.459], [-12.044, 9.69, 12.484], [-6.452, 3.714, 12.597], [-12.913, 3.751, 12.636], [-9.685, 9.329, 12.62], [-16.172, 9.32, 12.684], [-3.24, 1.871, 12.563], [-9.691, 1.863, 12.564], [-6.454, 7.472, 12.599], [-12.92, 7.45, 12.656], [-3.998, 0.084, 14.205], [-10.451, 0.048, 14.2], [-7.201, 5.583, 14.15], [-13.654, 5.586, 14.175], [-4.466, 3.416, 14.122], [-10.925, 3.461, 14.173], [-7.66, 9.033, 14.218], [-14.15, 9.047, 14.19], [-1.268, 2.148, 14.163], [-7.686, 2.142, 14.17], [-4.527, 7.721, 14.168], [-10.92, 7.726, 14.226], [-6.489, 11.23, 14.235], [-12.927, 11.183, 14.229], [-3.254, 5.568, 14.258], [-9.644, 5.591, 14.224], [-18.108, 9.379, 16.416], [-13.93, 9.424, 16.906], [-22.585, 9.471, 16.343], [-16.003, 5.802, 17.094], [-11.831, 5.706, 16.414], [-20.261, 5.719, 16.872], [-20.376, 13.287, 16.893], [-16.089, 13.207, 16.382], [-24.588, 13.257, 16.492], [-20.387, 8.403, 18.235], [-16.143, 8.378, 18.697], [-11.612, 8.135, 18.328], [-18.186, 4.369, 18.623], [-13.742, 4.543, 18.694], [-9.684, 4.458, 18.283], [-22.585, 11.842, 18.355], [-18.112, 11.867, 18.284], [-13.898, 12.108, 18.271], [-20.332, 10.766, 21.214], [-16.025, 10.766, 21.214], [-11.718, 10.766, 21.214], [-18.178, 7.036, 21.214], [-13.871, 7.036, 21.214], [-9.564, 7.036, 21.214], [-16.025, 3.307, 21.214], [-11.718, 3.307, 21.214], [-7.411, 3.307, 21.214], [-18.178, 9.523, 22.826], [-13.871, 9.523, 22.826], [-22.485, 9.523, 22.826], [-16.025, 5.793, 22.826], [-11.718, 5.793, 22.826], [-20.332, 5.793, 22.826], [-20.332, 13.253, 22.826], [-16.025, 13.253, 22.826], [-24.638, 13.253, 22.826], [-20.332, 8.28, 25.225], [-16.025, 8.28, 25.225], [-11.718, 8.28, 25.225], [-18.178, 4.55, 25.225], [-13.871, 4.55, 25.225], [-9.564, 4.55, 25.225], [-22.485, 12.01, 25.225], [-18.178, 12.01, 25.225], [-13.871, 12.01, 25.225], [-20.332, 10.766, 26.838], [-16.025, 10.766, 26.838], [-11.718, 10.766, 26.838], [-18.178, 7.036, 26.838], [-13.871, 7.036, 26.838], [-9.564, 7.036, 26.838], [-16.025, 3.307, 26.838], [-11.718, 3.307, 26.838], [-7.411, 3.307, 26.838]]}, "structure_relaxed_by_DFT": {"cell_angstrom": [[-6.46, 11.189, 0.0], [-12.92, 0.0, 0.0], [0.0, 0.0, 32.338]], "elements": ["Pd", "Pd", "Pd", "Pd", "Pd", "Pd", "Pd", "Pd", "Pd", "Pd", "Pd", "Pd", "Si", "Si", "Si", "Si", "Si", "Si", "Si", "Si", "Pd", "Pd", "Pd", "Pd", "Pd", "Pd", "Pd", "Pd", "Pd", "Pd", "Pd", "Pd", "Si", "Si", "Si", "Si", "Pd", "Pd", "Pd", "Pd", "Pd", "Pd", "Pd", "Pd", "Pd", "Pd", "Pd", "Pd", "Si", "Si", "Si", "Si", "Si", "Si", "Si", "Si", "Pd", "Pd", "Pd", "Pd", "Pd", "Pd", "Pd", "Pd", "Pd", "Pd", "Pd", "Pd", "Si", "Si", "Si", "Si", "Pd", "Pd", "Pd", "Pd", "Pd", "Pd", "Pd", "Pd", "Pd", "Pd", "Pd", "Pd", "Si", "Si", "Si", "Si", "Si", "Si", "Si", "Si", "Pd", "Pd", "Pd", "Pd", "Pd", "Pd", "Pd", "Pd", "Pd", "Pd", "Pd", "Pd", "Si", "Si", "Si", "Si", "Bi", "Bi", "Bi", "Bi", "Bi", "Bi", "Bi", "Bi", "Bi", "Bi", "Bi", "Bi", "Bi", "Bi", "Bi", "Bi", "Bi", "Bi", "Bi", "Bi", "Bi", "Bi", "Bi", "Bi", "Bi", "Bi", "Bi", "Bi", "Bi", "Bi", "Bi", "Bi", "Bi", "Bi", "Bi", "Bi", "Bi", "Bi", "Bi", "Bi", "Bi", "Bi", "Bi", "Bi", "Bi", "Bi", "Bi", "Bi", "Bi", "Bi", "Bi", "Bi", "Bi", "Bi"], "positions_angstrom": [[-1.777, 0.001, 5.5], [-8.237, 0.001, 5.5], [-5.007, 5.595, 5.5], [-11.467, 5.595, 5.5], [-5.573, 1.537, 5.502], [-12.033, 1.537, 5.502], [-8.803, 7.131, 5.502], [-15.264, 7.131, 5.502], [-2.344, 4.056, 5.5], [-8.804, 4.056, 5.5], [-5.574, 9.65, 5.5], [-12.034, 9.65, 5.5], [-6.461, 3.729, 5.772], [-12.921, 3.729, 5.772], [-9.691, 9.323, 5.772], [-16.151, 9.323, 5.772], [-3.232, 1.864, 5.774], [-9.692, 1.864, 5.774], [-6.462, 7.459, 5.774], [-12.923, 7.459, 5.774], [-10.407, 11.187, 7.216], [-16.867, 11.187, 7.216], [-7.177, 5.592, 7.216], [-13.637, 5.592, 7.216], [-4.488, 3.417, 7.216], [-10.949, 3.417, 7.216], [-7.719, 9.012, 7.216], [-14.179, 9.012, 7.216], [-1.259, 2.177, 7.217], [-7.719, 2.177, 7.217], [-4.489, 7.771, 7.217], [-10.95, 7.771, 7.217], [-6.461, 11.189, 7.144], [-12.922, 11.189, 7.144], [-3.231, 5.594, 7.144], [-9.691, 5.594, 7.144], [-1.71, 0.0, 8.963], [-8.17, 0.0, 8.963], [-4.94, 5.595, 8.963], [-11.4, 5.595, 8.963], [-5.605, 1.481, 8.963], [-12.066, 1.481, 8.963], [-8.835, 7.075, 8.963], [-15.296, 7.075, 8.963], [-2.375, 4.114, 8.963], [-8.835, 4.114, 8.963], [-5.605, 9.709, 8.963], [-12.066, 9.709, 8.963], [-6.46, 3.73, 8.963], [-12.92, 3.73, 8.963], [-9.69, 9.324, 8.963], [-16.151, 9.324, 8.963], [-3.23, 1.865, 8.963], [-9.69, 1.865, 8.963], [-6.46, 7.46, 8.963], [-12.92, 7.46, 8.963], [-3.924, -0.01, 10.687], [-10.383, -0.004, 10.686], [-7.132, 5.595, 10.696], [-13.606, 5.605, 10.701], [-4.49, 3.396, 10.706], [-10.968, 3.403, 10.687], [-7.736, 8.998, 10.687], [-14.193, 8.976, 10.698], [-1.283, 2.212, 10.697], [-7.733, 2.198, 10.682], [-4.504, 7.796, 10.704], [-10.947, 7.803, 10.685], [-0.012, 0.007, 10.703], [-6.46, -0.014, 10.701], [-3.228, 5.599, 10.713], [-9.679, 5.603, 10.701], [-8.206, 11.201, 12.434], [-14.651, 11.186, 12.412], [-4.947, 5.593, 12.454], [-11.39, 5.615, 12.422], [-5.608, 1.48, 12.414], [-12.062, 1.509, 12.416], [-8.8, 7.097, 12.429], [-15.295, 7.086, 12.455], [-15.277, 4.119, 12.456], [-8.823, 4.094, 12.411], [-18.532, 9.719, 12.428], [-12.058, 9.678, 12.439], [-6.449, 3.721, 12.54], [-12.912, 3.758, 12.554], [-9.687, 9.323, 12.475], [-16.165, 9.324, 12.534], [-3.236, 1.884, 12.553], [-9.694, 1.864, 12.478], [-6.439, 7.467, 12.581], [-12.927, 7.456, 12.581], [-4.027, 0.03, 14.152], [-10.446, 0.046, 14.134], [-7.22, 5.559, 14.13], [-13.647, 5.615, 14.139], [-4.46, 3.435, 14.119], [-10.918, 3.468, 14.124], [-7.687, 9.08, 14.157], [-14.182, 9.069, 14.134], [-1.223, 2.149, 14.134], [-7.703, 2.126, 14.126], [-4.478, 7.756, 14.131], [-10.874, 7.736, 14.158], [-6.474, 11.232, 14.185], [-12.941, 11.175, 14.187], [-3.228, 5.597, 14.242], [-9.646, 5.593, 14.182], [-18.107, 9.401, 16.368], [-13.98, 9.405, 16.86], [-22.588, 9.457, 16.278], [-16.032, 5.766, 17.092], [-11.836, 5.707, 16.378], [-20.255, 5.701, 16.852], [-20.384, 13.28, 16.858], [-16.101, 13.215, 16.341], [-24.635, 13.277, 16.468], [-20.388, 8.396, 18.18], [-16.191, 8.355, 18.64], [-11.631, 8.15, 18.263], [-18.201, 4.339, 18.625], [-13.717, 4.548, 18.62], [-9.688, 4.461, 18.267], [-22.611, 11.84, 18.274], [-18.108, 11.872, 18.264], [-13.924, 12.082, 18.238], [-20.331, 10.758, 21.156], [-16.024, 10.758, 21.156], [-11.717, 10.758, 21.156], [-18.178, 7.028, 21.156], [-13.871, 7.028, 21.156], [-9.564, 7.028, 21.156], [-16.024, 3.298, 21.156], [-11.717, 3.298, 21.156], [-7.41, 3.298, 21.156], [-18.178, 9.515, 22.768], [-13.871, 9.515, 22.768], [-22.484, 9.515, 22.768], [-16.024, 5.785, 22.768], [-11.717, 5.785, 22.768], [-20.331, 5.785, 22.768], [-20.331, 13.244, 22.768], [-16.024, 13.244, 22.768], [-24.638, 13.244, 22.768], [-20.331, 8.272, 25.167], [-16.024, 8.272, 25.167], [-11.717, 8.272, 25.167], [-18.178, 4.542, 25.167], [-13.871, 4.542, 25.167], [-9.564, 4.542, 25.167], [-22.484, 12.001, 25.167], [-18.178, 12.001, 25.167], [-13.871, 12.001, 25.167], [-20.331, 10.758, 26.78], [-16.024, 10.758, 26.78], [-11.717, 10.758, 26.78], [-18.178, 7.028, 26.78], [-13.871, 7.028, 26.78], [-9.564, 7.028, 26.78], [-16.024, 3.298, 26.78], [-11.717, 3.298, 26.78], [-7.41, 3.298, 26.78]]}, "work_of_adhesion_is_capped": "The calculated work to part is larger than the metal's own work of cohesion, so the work of adhesion is the latter. The work to part is the interface's, and a margin of under about 0.1 J/m² doesn't settle which would break first.", "notes_on_the_results": {"warnings": ["To fit the cell, the film's area is reduced by over 5%. The metal's surface energy is that strained film's. The comparison with measurements used unstrained ones, so it doesn't test this one.", "The work to part, the contact angle and any cap on the work of adhesion are the strained film's too. A thick film or a drop would shed the strain, and its values would need a less strained cell."]}, "run_times": ["search of a film's placings with PET-MAD (162 atoms): 108 s on 16 vCPUs (AMD EPYC).", "r²SCAN+rVV10 relaxation of a slab, 5 runs (54 to 162 atoms): 99 to 247 s each on 16 vCPUs (AMD EPYC, Intel Xeon).", "r²SCAN+rVV10 relaxation of a metal's crystal and slab, 2 runs (2 to 8 atoms): 14 to 37 s each on 16 vCPUs (AMD EPYC)."]}